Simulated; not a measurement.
{"formula": "YAg2SbS4", "space_group": "P2/m", "property": "band gap", "method": {"name": "HSE06, without phonons or spin–orbit coupling, but for the values that name the coupling", "program": "dft", "known_error": "In our tests on 80 compounds of Cu or Ag, HSE06 missed the measured gap by 0.35 eV on average, and was usually too narrow."}, "notes": ["The change that spin–orbit coupling makes to the gap is from HSE06 made self-consistent with it.", "Coordinates of k are in the reciprocal axes of the conventional cell."], "values": {"band_gap_eV": 0.82, "gap_type": "indirect", "valence_top_at": "zone-boundary point k = (0, 0.5, 0)", "conduction_bottom_at": "zone-boundary point k = (0, 0, 0.5)", "least_direct_gap_eV": 1.62, "least_direct_gap_at": "zone-boundary point k = (0, 0, 0.5)", "band_gap_with_spin_orbit_eV": 0.79, "least_direct_gap_with_spin_orbit_eV": 1.59}, "structure": {"cell": {"a": 6.645, "b": 3.972, "c": 6.937, "beta": 110.98}, "sites": [["Ag", "1a", 0, 0, 0], ["Ag", "1f", 0, 0.5, 0.5], ["Y", "1e", 0.5, 0.5, 0], ["Sb", "1g", 0.5, 0, 0.5], ["S", "2m", 0.259, 0, 0.7496], ["S", "2n", 0.2531, 0.5, 0.2466]], "relaxed_in": "r²SCAN", "starting_structure": "a calculated one from the Alexandria database"}, "ground_state": {"method": "r²SCAN", "program": "dft", "energy_above_hull_meV_per_atom": 53, "band_gap_eV": 0.5, "band_gap_with_spin_orbit_eV": 0.47, "magnetic_order": "none"}, "run_times": {"this_property": ["HSE06 single point with band energies, 2 runs (8 atoms, bands at 2 k-points): 12 s (30 k-points) and 19 s (96 k-points) on 16 vCPUs (AMD EPYC).", "HSE06 single point (8 atoms, 96 k-points): 52 s on 16 vCPUs (AMD EPYC).", "HSE06+SOC single point with band energies (8 atoms, 30 k-points, bands at 2 k-points): 82 s on 16 vCPUs (AMD EPYC).", "Together these used 44 vCPU-minutes."]}}